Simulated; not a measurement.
{"reaction": "[Fe(H₂O)₆]³⁺ + C₄H₄O₆²⁻ ⇌ [Fe(C₄H₄O₆)(H₂O)₄]⁺ + 2 H₂O", "what": "Binding of C₄H₄O₆²⁻, to give Fe(III) with 1 × L-tartrate, at a net charge of +1", "ligand": {"name": "L-tartrate", "as_a_neutral_molecule": "C₄H₆O₆", "SMILES_without_its_movable_protons,_and_with_its_donors_numbered": "[O-:2]C(=[O:3])[C@H]([O-:1])[C@@H]([O-:6])C([O-:4])=[O:5]"}, "about": "An equilibrium in water at 25 °C and infinite dilution, of the sort that decides what wet etches, cleans and polishes dissolve and keep in solution. A complex here has one central atom, and is given in its lowest form found, with whatever number of bound waters that has. Ions and ligands are crossed to fill series, so many of these species would really precipitate, polymerise or react further, or form too slowly to be seen, and none of that is considered.", "series": ["Binding of C₄H₄O₆²⁻, to give M(III) with 1 × L-tartrate, at a net charge of +1", "Binding of L, with a charge of −2, to give Fe(III) with 1 × L, at a net charge of +1", "Binding of C₄H₄O₆²⁻, to give Fe(III) with n × L-tartrate, at a net charge of +3 − 2n"], "method": {"solvent": "There are two models of the water, both inside a continuum. The fuller one gives each solute 12 explicit outer waters, beyond any that are bound to its centre. The other has no outer waters. The continuum has no hydrogen bonds, and hydrates small or highly charged ions too weakly, so without outer waters a reaction that neutralises charge is often too favourable by many powers of ten.", "structures": "The learned potential OrbMol-v2, with a cheap continuum and corrections from DFT, searched the number of bound waters, the donors, the protons' places, the shape and the conformation. The lowest forms were then relaxed in B3LYP-D4 by PySCF, in C-PCM water with SMD's radii, with def2-SVP on H to F, def2-TZVP on heavier atoms (less the main groups' f functions), and diffuse functions on N, chalcogens and halogens. They were ranked by their free energy in ωB97M-V, the main method, less 8 kJ/mol for each bound water, which is our estimate of its gain from outer waters. The lowest was given outer waters, as were any close second and any likely form with one or two more bound waters, which may last only among outer ones. The lowest of those was then taken, by that method and the potential's vibrations, or by DFT's own where those were in doubt. It's used in every method. The model with no outer waters uses the form from which that cluster was begun, which needn't be its own lowest. Except under its clusters, a species is described below as it is with no outer waters.", "outer_waters": "The learned potential searched about 250 arrangements of the outer waters on that form, and B3LYP-D4 relaxed the whole of the likeliest cluster in which the solute keeps its protons and ligands. Its vibrations are from one-sided differences of DFT's forces, less the potential's estimate of their anharmonic error. A solute X has the chemical potential of X(H₂O)₁₂, less that of (H₂O)₁₂ at a twelfth of the liquid's concentration. One minimum so stands for the liquid's many arrangements. Bound waters may come off as it relaxes, which leaves more than 12 outer ones, and those further ones are subtracted at water's own chemical potential. The solute's conformation isn't searched again among the waters, so it may keep an inner hydrogen bond that they would really open. A free ligand, or an ion with only water's ligands, usually has the mean of two or three independent searches. Any CCSD(T) value with outer waters is ωB97M-V's, plus what CCSD(T) changes in the reaction without them, in which each proton is for this counted as H₃O⁺ less H₂O. There is none if a species has another form among the waters.", "free_energies": "All methods share the terms for nuclear motion: a rigid rotor with B3LYP-D4's unscaled harmonic vibrations, from differences of its forces, with Grimme's free-rotor entropy for modes under about 100 cm⁻¹. Small imaginary wavenumbers, which waters' nearly free turns often give, count as real. The terms include the spin's multiplicity and the symmetry number, which for a complex and its clusters is that of its donors on the nearest ideal polyhedron, halved if it's chiral and its ligand isn't. A linear complex has the whole molecule's, if that is larger. Other forms, conformers and orbital degeneracy aren't counted. Solutes are at 1 mol/L, and water is the pure liquid.", "stand_ins": "So it searched again, with a closed-shell element standing in for the centre, for the forms of [Fe(C₄H₄O₆)(H₂O)₄]⁺. DFT relaxed both results with the real element, and the second was taken if it was clearly lower or a new form.", "energies": "Final energies are single points by PySCF, in the def2-TZVPD basis with density fitting, in SMD's continuum of water at 25 °C, with SMD18's radii for Br and I and at least 2 Å for each metal. Elements past Kr have def2's scalar-relativistic core potentials, and there is no other relativity, no spin–orbit coupling and no counterpoise correction. The second continuum is C-PCM, with 1.2 times the van der Waals radii (1.32 Å for H, and at least 2.4 Å for metals) and no surface tensions. The values in a vacuum are on the same structures. There most ions with two or more negative charges don't bind their last electrons, which only the basis holds in. Open shells are unrestricted. Several fillings of the centre's open shell were tried where its levels lie close.", "water": "With outer waters, a water molecule's chemical potential is the step from (H₂O)₁₂ to (H₂O)₁₃, by the means of about 16 searches of each. Without them, it's that of one molecule in the continuum, at 55.34 mol/L.", "properties": "Charges, spins and Wiberg's bond orders are of ωB97M-V's orbitals in SMD, in intrinsic atomic orbitals that are built on the free atoms' Hartree–Fock orbitals. The frontier levels are that calculation's too, where the lowest empty one is often a diffuse state, and the dipole is about the centre of mass.", "tests": "Of 464 species that were searched again with twice the starts, 13 came out over 14 kJ/mol lower with outer waters, which is 2.5 powers of ten in a constant, and 13 as much higher. The largest fall was 25 kJ/mol. Of 925 searches of outer waters on ions that had several, 1 ended over 25 kJ/mol above their middle one, or the lower of two. Such a stray is left out, but wouldn't be noticed in a complex with a ligand, which nearly always has only one. In 189 reactions with no outer waters, ωB97M-V/def2-QZVPPD was 2.9 kJ/mol from the main method on average (4.2% of their free energies' mean size). In 189 reactions with no outer waters, ωB97M-V by Psi4 was 0.9 kJ/mol from the main method on average (1.3% of their free energies' mean size).", "runs": "The runs below include those on rival forms, whose warnings needn't apply to the forms that are used."}, "results": [{"model": "with 12 outer waters", "equation": "[Fe(H₂O)₆]³⁺ + C₄H₄O₆²⁻ ⇌ [Fe(C₄H₄O₆)(H₂O)₄]⁺ + 2 H₂O", "known_error": "Against 553 binding constants that were measured, or follow from measured constants, ωB97M-V's values with 12 outer waters were 2.5 powers of ten off on average (50% of their mean size), with a mean error of +1.8. The other methods' average misses were: PBE0-D3(BJ) 3.3, r²SCAN-D4 2.9, CCSD(T) 2.5 (on 131). Between like-charged cases that differ only in the ion or the ligand, the 2741 changes were off by 67% of their measured mean size, and 92% of the 1754 of a power of ten or more had the right sign. Within one oxidation state, the 2708 changes were off by 67% of their measured mean size, and 92% of the 1736 of a power of ten or more had the right sign. The check of ωB97M-V, whose marks were 2 powers of ten, 50% and 85%, was missed. For the 80 with a ligand that we class, like this one, as binding by three or more donors, the mean error was +6.2, with a standard deviation of 4.0. For the 22 with this case's charges, the mean error was +1.6, with a standard deviation of 1.7. For the 19 with this ion, the mean error was +2.4, with a standard deviation of 4.2. For the 13 with this ligand, the mean error was +1.7, with a standard deviation of 2.1.", "scatter": "Independent searches of one solute's outer waters scatter by about 6 kJ/mol, which here is a standard deviation of about 1.3 in the value.", "log₁₀ K of binding": {"ωB97M-V": 7.9, "PBE0-D3(BJ)": 9.9, "r²SCAN-D4": 10.3}, "agreement": "The 3 methods agree in sign, and span 2.4, or 30% of ωB97M-V's value. They share the structures and the model of the water, whose errors aren't in that spread."}, {"model": "with no outer waters", "equation": "[Fe(H₂O)₆]³⁺ + C₄H₄O₆²⁻ ⇌ [Fe(C₄H₄O₆)(H₂O)₄]⁺ + 2 H₂O", "known_error": "Against 553 binding constants that were measured, or follow from measured constants, ωB97M-V's values with no outer waters were 9.3 powers of ten off on average (185% of their mean size), with a mean error of +9.3. The other methods' average misses were: PBE0-D3(BJ) 10.0, r²SCAN-D4 10.1, LC-ωPBE-D3(BJ) 10.4, CCSD(T) 9.1 (on 188). Between like-charged cases that differ only in the ion or the ligand, the 2741 changes were off by 121% of their measured mean size, and 93% of the 1754 of a power of ten or more had the right sign. Within one oxidation state, the 2708 changes were off by 120% of their measured mean size, and 93% of the 1736 of a power of ten or more had the right sign. The check of ωB97M-V, whose marks were 2 powers of ten, 50% and 85%, was missed. For the 80 with a ligand that we class, like this one, as binding by three or more donors, the mean error was +16.8, with a standard deviation of 9.9. For the 22 with this case's charges, the mean error was +14.4, with a standard deviation of 6.3. For the 19 with this ion, the mean error was +18.2, with a standard deviation of 9.7. For the 13 with this ligand, the mean error was +6.7, with a standard deviation of 3.4.", "log₁₀ K of binding": {"ωB97M-V": 23.3, "PBE0-D3(BJ)": 24.6, "r²SCAN-D4": 26.2, "LC-ωPBE-D3(BJ)": 24.2}, "agreement": "The 4 methods agree in sign, and span 2.9, or 12% of ωB97M-V's value. They share the structures and the model of the water, whose errors aren't in that spread.", "in_another_continuum": {"ωB97M-V in C-PCM": 37.2}}], "free_energy's_parts_kJ_per_mol": {"ωB97M-V energy in a vacuum": -2424.4, "ωB97M-V SMD solvation": 2297.2, "B3LYP-D4 nuclear motion, with spin and symmetry": -5.5, "total with no outer waters": -132.7, "ωB97M-V change to the model with outer waters": 87.7, "total with 12 outer waters": -45.0}, "species": [{"species": "[Fe(H₂O)₆]³⁺", "spin": "sextet", "spins_tried": ["sextet"], "ωB97M-V_⟨S²⟩": 8.754, "coordination_number": 6, "shape": "octahedral", "bonds_to_the_centre": [{"donor": "H₂O", "B3LYP-D4_lengths_Å": [2.031, 2.032, 2.033, 2.034, 2.035, 2.036], "ωB97M-V_bond_orders": [0.27, 0.26, 0.27, 0.27, 0.27, 0.27]}], "ωB97M-V_charges_e": {"Fe": 2.03, "H₂O, on average": 0.16}, "ωB97M-V_spin_on_the_centre": 4.42, "most_positive_proton": {"on": "O", "ωB97M-V_charge_e": 0.46, "B3LYP-D4_bond_length_Å": 0.974}, "ωB97M-V_levels_eV": {"highest filled": -12.939, "lowest empty": -2.692}, "ωB97M-V_dipole_D": 3.85, "ωB97M-V_SMD_solvation_energy_kJ_per_mol": -1959.8, "B3LYP-D4_zero_point_energy_kJ_per_mol": 389.2, "symmetry_number": 24, "searched": {"relaxations by the learned potential": 264, "constitutions ranked by DFT": 7, "forms that DFT began to relax": 4}, "its_clusters_with_outer_waters": [{"hydrogen_bonds_given_to_the_outer_waters": 12, "hydrogen_bonds_taken_from_them": 2, "ωB97M-V_charge_on_them_e": 1.03, "B3LYP-D4_bonds_to_the_centre_Å": {"H₂O": [2.023, 2.024, 2.038, 2.044, 2.055, 2.057]}, "ωB97M-V_chemical_potential_less_that_with_no_outer_waters_kJ_per_mol": -102.1}, {"hydrogen_bonds_given_to_the_outer_waters": 12, "hydrogen_bonds_taken_from_them": 1, "ωB97M-V_charge_on_them_e": 1.04, "B3LYP-D4_bonds_to_the_centre_Å": {"H₂O": [2.01, 2.022, 2.025, 2.03, 2.066, 2.083]}, "ωB97M-V_chemical_potential_less_that_with_no_outer_waters_kJ_per_mol": -101.3}, {"hydrogen_bonds_given_to_the_outer_waters": 12, "hydrogen_bonds_taken_from_them": 1, "ωB97M-V_charge_on_them_e": 1.06, "B3LYP-D4_bonds_to_the_centre_Å": {"H₂O": [2.021, 2.022, 2.025, 2.046, 2.066, 2.074]}, "ωB97M-V_chemical_potential_less_that_with_no_outer_waters_kJ_per_mol": -102.6}]}, {"species": "C₄H₄O₆²⁻", "spin": "singlet", "the_ligands'_movable_protons_are_on": {"alcohol O": 2}, "most_positive_proton": {"on": "O", "ωB97M-V_charge_e": 0.388, "B3LYP-D4_bond_length_Å": 0.979}, "ωB97M-V_most_negative_donor's_charge_e": -0.76, "ωB97M-V_levels_eV": {"highest filled": -9.441, "lowest empty": 1.04}, "ωB97M-V_dipole_D": 1.06, "ωB97M-V_SMD_solvation_energy_kJ_per_mol": -818.2, "B3LYP-D4_zero_point_energy_kJ_per_mol": 233.3, "symmetry_number": 2, "searched": {"relaxations by the learned potential": 220, "constitutions ranked by DFT": 2, "forms that DFT began to relax": 2}, "its_clusters_with_outer_waters": [{"hydrogen_bonds_given_to_the_outer_waters": 0, "hydrogen_bonds_taken_from_them": 10, "ωB97M-V_charge_on_them_e": -0.6, "ωB97M-V_chemical_potential_less_that_with_no_outer_waters_kJ_per_mol": -13.2}, {"hydrogen_bonds_given_to_the_outer_waters": 0, "hydrogen_bonds_taken_from_them": 9, "ωB97M-V_charge_on_them_e": -0.59, "ωB97M-V_chemical_potential_less_that_with_no_outer_waters_kJ_per_mol": -13.2}, {"hydrogen_bonds_given_to_the_outer_waters": 0, "hydrogen_bonds_taken_from_them": 9, "ωB97M-V_charge_on_them_e": -0.6, "ωB97M-V_chemical_potential_less_that_with_no_outer_waters_kJ_per_mol": -10.6}]}, {"species": "[Fe(C₄H₄O₆)(H₂O)₄]⁺", "spin": "sextet", "spins_tried": ["sextet"], "ωB97M-V_⟨S²⟩": 8.757, "coordination_number": 6, "shape": "octahedral", "opposite_each_other": ["H₂O and H₂O", "H₂O and alcohol O of C₄H₄O₆", "H₂O and carboxyl O of C₄H₄O₆"], "bonds_to_the_centre": [{"donor": "alcohol O of C₄H₄O₆", "B3LYP-D4_lengths_Å": [1.853], "ωB97M-V_bond_orders": [0.62]}, {"donor": "carboxyl O of C₄H₄O₆", "B3LYP-D4_lengths_Å": [1.987], "ωB97M-V_bond_orders": [0.33]}, {"donor": "H₂O", "B3LYP-D4_lengths_Å": [2.097, 2.109, 2.119, 2.14], "ωB97M-V_bond_orders": [0.22, 0.2, 0.19, 0.17]}], "ωB97M-V_charges_e": {"Fe": 1.89, "C₄H₄O₆": -1.3, "H₂O, on average": 0.1}, "ωB97M-V_spin_on_the_centre": 4.29, "the_ligands'_movable_protons_are_on": {"carboxyl O": 1, "alcohol O": 1}, "most_positive_proton": {"on": "O", "ωB97M-V_charge_e": 0.445, "B3LYP-D4_bond_length_Å": 0.972}, "ωB97M-V_levels_eV": {"highest filled": -10.208, "lowest empty": -1.356}, "ωB97M-V_dipole_D": 20.61, "ωB97M-V_SMD_solvation_energy_kJ_per_mol": -419.2, "B3LYP-D4_zero_point_energy_kJ_per_mol": 504.3, "symmetry_number": 1, "searched": {"relaxations by the learned potential": 1056, "constitutions ranked by DFT": 128, "forms that DFT began to relax": 20}, "other_forms": [{"form": "[Fe(C₄H₄O₆)(H₂O)₄]⁺", "spin": "sextet", "shape": "octahedral", "donors": {"alcohol O of C₄H₄O₆": 1, "carboxyl O of C₄H₄O₆": 1, "H₂O": 4}, "the_ligands'_movable_protons_are_on": {"carboxyl O": 1, "alcohol O": 1}, "free_energy_above_it_with_no_outer_waters_kJ_per_mol": {"ωB97M-V": -0.4, "PBE0-D3(BJ)": -0.3, "r²SCAN-D4": -1.1, "LC-ωPBE-D3(BJ)": -0.8}}, {"form": "[Fe(C₄H₄O₆)(H₂O)₃]⁺", "spin": "sextet", "shape": "octahedral", "donors": {"carboxyl O of C₄H₄O₆": 2, "alcohol OH of C₄H₄O₆": 1, "H₂O": 3}, "the_ligands'_movable_protons_are_on": {"alcohol O, bound to the centre": 1, "alcohol O": 1}, "free_energy_above_it_with_no_outer_waters_kJ_per_mol": {"ωB97M-V": 6.9, "PBE0-D3(BJ)": 10.0, "r²SCAN-D4": 15.3, "LC-ωPBE-D3(BJ)": 5.1}}], "B3LYP-D4_harmonic_wavenumbers_cm⁻¹": "52 62 81 92 94 111 125 129 140 141 146 154 175 182 213 217 247 269 276 287 328 332 335 353 379 383 406 418 424 439 456 484 556 573 597 605 620 636 645 666 752 777 826 864 869 961 1050 1111 1171 1201 1261 1278 1307 1328 1361 1405 1431 1569 1572 1574 1576 1659 1746 3015 3053 3321 3381 3624 3734 3736 3740 3785 3812 3814 3816", "B3LYP-D4_atoms_Å": "Fe 0.000 0.000 0.000; O -4.804 0.025 -0.476; C -3.575 -0.455 -0.563; O -3.298 -1.545 -0.089; C -2.566 0.428 -1.319; O -1.295 -0.112 -1.321; C -2.553 1.888 -0.785; O -3.838 2.457 -0.951; C -2.101 1.994 0.679; O -1.044 1.344 1.026; O -2.756 2.707 1.443; H -2.954 0.482 -2.354; H -1.807 2.429 -1.393; O -0.793 -1.680 0.973; O 1.344 -1.370 -0.898; O 1.394 0.152 1.617; O 1.159 1.488 -0.944; H -4.814 0.975 -0.769; H -4.015 2.981 -0.144; H -1.725 -1.788 0.657; H -0.820 -1.645 1.943; H 1.403 -2.250 -0.489; H 2.258 -1.074 -1.048; H 1.039 0.504 2.451; H 1.879 -0.658 1.851; H 2.074 1.599 -0.633; H 1.203 1.449 -1.915", "its_clusters_with_outer_waters": [{"hydrogen_bonds_given_to_the_outer_waters": 8, "hydrogen_bonds_taken_from_them": 4, "ωB97M-V_charge_on_them_e": 0.47, "B3LYP-D4_bonds_to_the_centre_Å": {"alcohol O of C₄H₄O₆": [1.898], "carboxyl O of C₄H₄O₆": [2.026], "H₂O": [2.049, 2.081, 2.085, 2.141]}, "ωB97M-V_chemical_potential_less_that_with_no_outer_waters_kJ_per_mol": -44.7}], "the_first_cluster's_B3LYP-D4_atoms_Å": "Fe 0.000 0.000 0.000; O -4.732 1.061 -1.315; C -3.584 0.589 -0.891; O -3.566 -0.279 -0.025; C -2.291 1.163 -1.507; O -1.245 0.258 -1.408; C -1.877 2.530 -0.867; O -2.789 3.566 -1.147; C -1.649 2.407 0.642; O -0.827 1.521 1.051; O -2.276 3.175 1.394; H -2.501 1.375 -2.570; H -0.904 2.765 -1.328; O -1.291 -1.363 0.898; O 0.965 -1.574 -0.891; O 1.267 -0.206 1.714; O 1.417 1.300 -0.805; H -4.680 1.763 -2.048; H -3.150 3.868 -0.292; H -2.189 -1.043 0.626; H -1.275 -1.421 1.895; H 0.897 -2.477 -0.462; H 1.913 -1.450 -1.167; H 0.926 0.274 2.515; H 1.364 -1.146 2.013; H 2.298 1.215 -0.359; H 1.600 1.128 -1.776; O 3.663 0.605 0.522; H 3.034 0.295 1.205; H 4.347 1.157 0.972; O -4.613 2.957 -3.095; H -5.424 3.489 -3.097; H -3.973 3.447 -2.531; O 2.049 0.631 -3.307; H 2.651 -0.059 -2.964; H 1.233 0.148 -3.589; O -1.481 2.915 4.014; H -1.781 3.037 3.079; H -1.072 3.758 4.260; O -3.168 -2.252 5.189; H -2.957 -3.015 5.750; H -3.959 -2.524 4.697; O 5.630 2.144 1.655; H 6.117 1.690 2.361; H 5.305 2.959 2.070; O 1.196 -2.737 2.719; H 1.810 -3.034 3.407; H 0.355 -2.485 3.179; O 0.888 -3.940 0.302; H 0.964 -3.633 1.239; H 0.023 -4.374 0.244; O 0.232 0.822 3.997; H 0.809 0.892 4.772; H -0.358 1.623 4.015; O 3.517 -1.095 -1.602; H 3.768 -0.528 -0.833; H 4.145 -1.833 -1.617; O -0.385 -0.535 -3.855; H -0.367 -1.503 -3.895; H -0.737 -0.322 -2.955; O -1.074 -1.556 3.550; H -0.713 -0.692 3.857; H -1.826 -1.798 4.141"}], "run_times": ["a search by a learned potential (OrbMol-v2, with a cheap continuum), with single points by B3LYP-D4 in C-PCM water in PySCF, 2 runs (3 to 22 atoms): 18 to 140 s each on 8 vCPUs (AMD EPYC, Intel Xeon).", "relaxation of the likeliest forms by B3LYP-D4 in C-PCM water, in PySCF, 2 runs (14 to 22 atoms): 79 to 554 s each on 8 vCPUs (AMD EPYC).", "a search by a learned potential (OrbMol-v2, with a cheap continuum), with single points and forces by B3LYP-D4 in C-PCM water in PySCF (22 atoms): 166 s on 8 vCPUs (AMD EPYC).", "relaxation of the likeliest forms by B3LYP-D4 in C-PCM water, in PySCF (3 atoms): 17 s on 4 vCPUs (AMD EPYC).", "vibrations by B3LYP-D4 in C-PCM water, in PySCF (3 atoms): 5 s on 4 vCPUs (AMD EPYC).", "def2-TZVPD single points in PySCF, in four functionals in SMD water, and in ωB97M-V also in C-PCM and a vacuum, 5 runs (3 to 22 atoms): 11 to 854 s each on 4 vCPUs (AMD EPYC).", "vibrations by B3LYP-D4 in C-PCM water, in PySCF, 3 runs (14 to 24 atoms): 124 to 1,250 s each on 16 vCPUs (AMD EPYC, Intel Xeon).", "a search of outer waters by a learned potential (OrbMol-v2, with a cheap continuum), 8 runs (50 to 63 atoms): 899 to 1,444 s each on 32 vCPUs (AMD EPYC).", "relaxation with outer waters by B3LYP-D4 in C-PCM water, in PySCF, 6 runs (50 to 55 atoms): 857 to 1,444 s each on 16 vCPUs (AMD EPYC, Intel Xeon).", "vibrations with outer waters by B3LYP-D4 in C-PCM water, in PySCF, 21 runs (50 to 63 atoms): 1,319 to 3,393 s each on 32 vCPUs (AMD EPYC, Intel Xeon).", "def2-TZVPD single points in PySCF, in three functionals in SMD water, 6 runs (50 to 55 atoms): 1,059 to 1,897 s each on 16 vCPUs (AMD EPYC, Intel Xeon).", "a search by a learned potential (OrbMol-v2, with a cheap continuum), with single points by B3LYP-D4 in C-PCM water in PySCF, 2 runs (14 to 33 atoms): 129 to 2,209 s each on 16 vCPUs (AMD EPYC).", "relaxation of the likeliest forms by B3LYP-D4 in C-PCM water, in PySCF, 3 runs (27 to 30 atoms): 1,615 to 2,714 s each on 16 vCPUs (AMD EPYC).", "a search by a learned potential (OrbMol-v2, with a cheap continuum), with single points and forces by B3LYP-D4 in C-PCM water in PySCF, 2 runs (30 atoms): 1,164 to 2,165 s each on 16 vCPUs (AMD EPYC, Intel Xeon).", "a search by a learned potential (OrbMol-v2, with a cheap continuum and a closed-shell stand-in for the centre), with single points and forces by B3LYP-D4 in C-PCM water in PySCF (30 atoms): 1,776 s on 16 vCPUs (AMD EPYC).", "def2-TZVPD single points in PySCF, in four functionals in SMD water, and in ωB97M-V also in C-PCM and a vacuum, 8 runs (24 to 30 atoms): 1,276 to 2,003 s each on 8 vCPUs (AMD EPYC, Intel Xeon).", "vibrations by B3LYP-D4 in C-PCM water, in PySCF, 2 runs (27 atoms): 857 to 1,137 s each on 32 vCPUs (AMD EPYC, Intel Xeon).", "relaxation with outer waters by B3LYP-D4 in C-PCM water, in PySCF, 2 runs (63 atoms): 1,678 to 3,004 s each on 32 vCPUs (AMD EPYC, Intel Xeon).", "def2-TZVPD single points in PySCF, in three functionals in SMD water, 2 runs (63 atoms): 1,559 to 1,847 s each on 32 vCPUs (AMD EPYC)."]}